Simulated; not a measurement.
{"series": "Responses to fields and strains: Fluorite oxides with 4 uncompensated anion vacancies, in a cell of 32 formula units, stress-free", "what_changes": "the host", "about": "These values are gathered from the members' own records, and the series may have further members that aren't given here. A pair of members is compared in the methods that have both. The methods disagree on it if two put it in opposite orders, each by more than any stated margin, and it's otherwise too close to tell if one is within that margin. Signs are counted likewise. A percentage is null where the mean size is within the margin. Agreement between methods doesn't show that they're right.", "quantities": [{"quantity": "the polar phase's mean static permittivity", "methods_and_checks": ["DFT, for one domain at 0 K, from structures that the learned potential PET-MAD proposed. Each functional has its own relaxations. Against measurements, the static permittivity of stress-free cells in r²SCAN+rVV10 had errors of −31 to +145% (8 values) in HfO2 and its alloys and −11 to +27% (6 values) in ZrO2 and its alloys."], "members": [{"member": "HfO2", "r²SCAN+rVV10": 21.8, "r²SCAN": 22.4, "PBEsol": 23.2, "LDA": 22.1, "HSE06": 21.4}, {"member": "Hf0.75Zr0.25O2", "r²SCAN+rVV10": 22.9, "r²SCAN": 23.5, "PBEsol": 24.3, "LDA": 23.2, "HSE06": 22.4}, {"member": "Hf0.5Zr0.5O2", "r²SCAN+rVV10": 22.9, "r²SCAN": 23.5, "PBEsol": 24.1, "LDA": 22.9, "HSE06": 22.5}, {"member": "Hf0.25Zr0.75O2", "r²SCAN+rVV10": 24.5, "r²SCAN": 25.2, "PBEsol": 25.8, "LDA": 24.4, "HSE06": 24.0}, {"member": "ZrO2", "r²SCAN+rVV10": 25.0, "r²SCAN": 25.8, "PBEsol": 26.2, "LDA": 24.7, "HSE06": 24.6}], "agreement": {"margin": 0.2, "all methods": {"on_each_member's_sign": {"agree": 5, "disagree": 0}, "on_each_pair's_order": {"agree": 9, "disagree": 0, "too_close_to_tell": 1}}, "r²SCAN against r²SCAN+rVV10": {"on_each_member's_sign": {"agree": 5, "disagree": 0}, "on_each_pair's_order": {"agree": 9, "disagree": 0, "too_close_to_tell": 1}, "mean_difference": 0.66, "mean_absolute_difference_as_percent_of_the_mean_size": 2.8, "mean_absolute_difference_in_changes_between_members_as_percent_of_their_mean_size": 6.3}, "PBEsol against r²SCAN+rVV10": {"on_each_member's_sign": {"agree": 5, "disagree": 0}, "on_each_pair's_order": {"agree": 9, "disagree": 0, "too_close_to_tell": 1}, "mean_difference": 1.3, "mean_absolute_difference_as_percent_of_the_mean_size": 5.6, "mean_absolute_difference_in_changes_between_members_as_percent_of_their_mean_size": 7.5}, "LDA against r²SCAN+rVV10": {"on_each_member's_sign": {"agree": 5, "disagree": 0}, "on_each_pair's_order": {"agree": 9, "disagree": 0, "too_close_to_tell": 1}, "mean_difference": 0.04, "mean_absolute_difference_as_percent_of_the_mean_size": 0.9, "mean_absolute_difference_in_changes_between_members_as_percent_of_their_mean_size": 20.0}, "HSE06 against r²SCAN+rVV10": {"on_each_member's_sign": {"agree": 5, "disagree": 0}, "on_each_pair's_order": {"agree": 9, "disagree": 0, "too_close_to_tell": 1}, "mean_difference": -0.44, "mean_absolute_difference_as_percent_of_the_mean_size": 1.9, "mean_absolute_difference_in_changes_between_members_as_percent_of_their_mean_size": 3.8}}}, {"quantity": "the polar phase's e33, in C/m²", "methods_and_checks": ["DFT, for one domain at 0 K, from structures that the learned potential PET-MAD proposed. Each functional has its own relaxations. Signs are for an axis along the polarisation, as counted from the fluorite structure. This quantity wasn't checked against measurements in HfO2 or ZrO2."], "members": [{"member": "HfO2", "r²SCAN+rVV10": -2.0, "r²SCAN": -1.77, "PBEsol": -1.97, "LDA": -2.23, "HSE06": -1.7}, {"member": "Hf0.75Zr0.25O2", "r²SCAN+rVV10": -1.86, "r²SCAN": -1.64, "PBEsol": -1.77, "LDA": -2.0, "HSE06": -1.58}, {"member": "Hf0.5Zr0.5O2", "r²SCAN+rVV10": -2.21, "r²SCAN": -1.98, "PBEsol": -2.11, "LDA": -2.4, "HSE06": -1.88}, {"member": "Hf0.25Zr0.75O2", "r²SCAN+rVV10": -2.17, "r²SCAN": -1.94, "PBEsol": -2.06, "LDA": -2.34, "HSE06": -1.84}, {"member": "ZrO2", "r²SCAN+rVV10": -2.48, "r²SCAN": -2.2, "PBEsol": -2.34, "LDA": -2.65, "HSE06": -2.04}], "agreement": {"margin": 0.015, "all methods": {"on_each_member's_sign": {"agree": 5, "disagree": 0}, "on_each_pair's_order": {"agree": 10, "disagree": 0}}, "r²SCAN against r²SCAN+rVV10": {"on_each_member's_sign": {"agree": 5, "disagree": 0}, "on_each_pair's_order": {"agree": 10, "disagree": 0}, "mean_difference": 0.238, "mean_absolute_difference_as_percent_of_the_mean_size": 11.1, "mean_absolute_difference_in_changes_between_members_as_percent_of_their_mean_size": 8.3}, "PBEsol against r²SCAN+rVV10": {"on_each_member's_sign": {"agree": 5, "disagree": 0}, "on_each_pair's_order": {"agree": 10, "disagree": 0}, "mean_difference": 0.094, "mean_absolute_difference_as_percent_of_the_mean_size": 4.4, "mean_absolute_difference_in_changes_between_members_as_percent_of_their_mean_size": 16.6}, "LDA against r²SCAN+rVV10": {"on_each_member's_sign": {"agree": 5, "disagree": 0}, "on_each_pair's_order": {"agree": 10, "disagree": 0}, "mean_difference": -0.18, "mean_absolute_difference_as_percent_of_the_mean_size": 8.4, "mean_absolute_difference_in_changes_between_members_as_percent_of_their_mean_size": 13.8}, "HSE06 against r²SCAN+rVV10": {"on_each_member's_sign": {"agree": 5, "disagree": 0}, "on_each_pair's_order": {"agree": 10, "disagree": 0}, "mean_difference": 0.336, "mean_absolute_difference_as_percent_of_the_mean_size": 15.7, "mean_absolute_difference_in_changes_between_members_as_percent_of_their_mean_size": 24.1}}}, {"quantity": "the polar phase's d33 with its plane clamped, in pm/V", "methods_and_checks": ["DFT, for one domain at 0 K, from structures that the learned potential PET-MAD proposed. Each functional has its own relaxations. Signs are for an axis along the polarisation, as counted from the fluorite structure. This quantity wasn't checked against measurements in HfO2 or ZrO2."], "members": [{"member": "HfO2", "r²SCAN+rVV10": -6.01, "r²SCAN": -5.15, "PBEsol": -6.25, "LDA": -7.14, "HSE06": -4.8}, {"member": "Hf0.75Zr0.25O2", "r²SCAN+rVV10": -5.38, "r²SCAN": -4.64, "PBEsol": -5.37, "LDA": -5.99, "HSE06": -4.35}, {"member": "Hf0.5Zr0.5O2", "r²SCAN+rVV10": -7.18, "r²SCAN": -6.18, "PBEsol": -7.18, "LDA": -8.27, "HSE06": -5.55}, {"member": "Hf0.25Zr0.75O2", "r²SCAN+rVV10": -6.8, "r²SCAN": -5.9, "PBEsol": -6.73, "LDA": -7.64, "HSE06": -5.34}, {"member": "ZrO2", "r²SCAN+rVV10": -8.55, "r²SCAN": -7.23, "PBEsol": -8.41, "LDA": -9.8, "HSE06": -6.25}], "agreement": {"margin": 0.05, "all methods": {"on_each_member's_sign": {"agree": 5, "disagree": 0}, "on_each_pair's_order": {"agree": 10, "disagree": 0}}, "r²SCAN against r²SCAN+rVV10": {"on_each_member's_sign": {"agree": 5, "disagree": 0}, "on_each_pair's_order": {"agree": 10, "disagree": 0}, "mean_difference": 0.964, "mean_absolute_difference_as_percent_of_the_mean_size": 14.2, "mean_absolute_difference_in_changes_between_members_as_percent_of_their_mean_size": 17.3}, "PBEsol against r²SCAN+rVV10": {"on_each_member's_sign": {"agree": 5, "disagree": 0}, "on_each_pair's_order": {"agree": 10, "disagree": 0}, "mean_difference": -0.004, "mean_absolute_difference_as_percent_of_the_mean_size": 1.4, "mean_absolute_difference_in_changes_between_members_as_percent_of_their_mean_size": 11.1}, "LDA against r²SCAN+rVV10": {"on_each_member's_sign": {"agree": 5, "disagree": 0}, "on_each_pair's_order": {"agree": 10, "disagree": 0}, "mean_difference": -0.984, "mean_absolute_difference_as_percent_of_the_mean_size": 14.5, "mean_absolute_difference_in_changes_between_members_as_percent_of_their_mean_size": 20.9}, "HSE06 against r²SCAN+rVV10": {"on_each_member's_sign": {"agree": 5, "disagree": 0}, "on_each_pair's_order": {"agree": 10, "disagree": 0}, "mean_difference": 1.53, "mean_absolute_difference_as_percent_of_the_mean_size": 22.5, "mean_absolute_difference_in_changes_between_members_as_percent_of_their_mean_size": 39.4}}}, {"quantity": "the tetragonal phase's mean static permittivity", "methods_and_checks": ["DFT, for one domain at 0 K, from structures that the learned potential PET-MAD proposed. Each functional has its own relaxations. Against measurements, the static permittivity of stress-free cells in r²SCAN+rVV10 had errors of −31 to +145% (8 values) in HfO2 and its alloys and −11 to +27% (6 values) in ZrO2 and its alloys."], "members": [{"member": "HfO2", "note": "In every method the tetragonal cell has distorted with the cell's own period, and only 50 to 69% of the Hf and Zr that could have eight bonds keep them. That can halve its permittivity. In PBEsol and LDA the tetragonal phase's gap is under 0.6 eV, where a functional's error in the gap can weigh heavily on the responses.", "r²SCAN+rVV10": 41.2, "r²SCAN": 39.7, "PBEsol": 39.6, "LDA": 40.7, "HSE06": 41.8}, {"member": "Hf0.75Zr0.25O2", "note": "In r²SCAN and PBEsol the tetragonal cell has distorted with the cell's own period, and only 69% of the Hf and Zr that could have eight bonds keep them. That can halve its permittivity. The other methods are in a less distorted form. In r²SCAN+rVV10 the tetragonal cell would deform if it were wholly free, so its permittivity is only that of a held cell. The other methods weren't tested for that. In PBEsol and LDA the tetragonal phase's gap is under 0.6 eV, where a functional's error in the gap can weigh heavily on the responses. The tetragonal phase's ions don't respond linearly to fields of ±1 MV/cm in r²SCAN+rVV10, so its linear values may hold only for much smaller ones.", "PBEsol": 44.8, "LDA": 56.5, "HSE06": 49.6}, {"member": "Hf0.5Zr0.5O2", "r²SCAN+rVV10": 61.2, "r²SCAN": 72.6, "PBEsol": 68.2, "LDA": 49.5, "HSE06": 62.1}, {"member": "Hf0.25Zr0.75O2", "r²SCAN+rVV10": 51.7, "r²SCAN": 60.0, "PBEsol": 56.8, "LDA": 45.1, "HSE06": 52.7}, {"member": "ZrO2", "note": "Its own record lists a doubt. In LDA the tetragonal phase's gap is under 0.6 eV, where a functional's error in the gap can weigh heavily on the responses.", "r²SCAN+rVV10": 43.8, "r²SCAN": 48.5, "PBEsol": 48.0, "LDA": 39.9, "HSE06": 45.0}]}, {"quantity": "the monoclinic phase's mean static permittivity", "methods_and_checks": ["DFT, for one domain at 0 K, from structures that the learned potential PET-MAD proposed. Each functional has its own relaxations. Against measurements, the static permittivity of stress-free cells in r²SCAN+rVV10 had errors of −31 to +145% (8 values) in HfO2 and its alloys and −11 to +27% (6 values) in ZrO2 and its alloys."], "members": [{"member": "HfO2", "r²SCAN+rVV10": 17.8, "r²SCAN": 18.0, "PBEsol": 18.9, "LDA": 18.3, "HSE06": 17.2}, {"member": "Hf0.75Zr0.25O2", "r²SCAN+rVV10": 18.6, "r²SCAN": 18.8, "PBEsol": 19.7, "LDA": 19.0, "HSE06": 18.0}, {"member": "Hf0.5Zr0.5O2", "r²SCAN+rVV10": 19.4, "r²SCAN": 19.7, "PBEsol": 20.6, "LDA": 19.8, "HSE06": 18.7}, {"member": "Hf0.25Zr0.75O2", "note": "Its own record lists a doubt. In LDA the monoclinic phase's gap is under 0.6 eV, where a functional's error in the gap can weigh heavily on the responses.", "r²SCAN+rVV10": 19.9, "r²SCAN": 20.2, "PBEsol": 21.3, "LDA": 20.5, "HSE06": 19.1}, {"member": "ZrO2", "note": "Its own record lists a doubt. In PBEsol and LDA the monoclinic phase's gap is under 0.6 eV, where a functional's error in the gap can weigh heavily on the responses.", "r²SCAN+rVV10": 20.5, "r²SCAN": 20.7, "PBEsol": 21.9, "LDA": 21.1, "HSE06": 19.5}], "agreement": {"margin": 0.2, "all methods": {"on_each_member's_sign": {"agree": 5, "disagree": 0}, "on_each_pair's_order": {"agree": 10, "disagree": 0}}, "r²SCAN against r²SCAN+rVV10": {"on_each_member's_sign": {"agree": 5, "disagree": 0}, "on_each_pair's_order": {"agree": 10, "disagree": 0}, "mean_difference": 0.24, "mean_absolute_difference_as_percent_of_the_mean_size": 1.2, "mean_absolute_difference_in_changes_between_members_as_percent_of_their_mean_size": 4.5}, "PBEsol against r²SCAN+rVV10": {"on_each_member's_sign": {"agree": 5, "disagree": 0}, "on_each_pair's_order": {"agree": 10, "disagree": 0}, "mean_difference": 1.24, "mean_absolute_difference_as_percent_of_the_mean_size": 6.4, "mean_absolute_difference_in_changes_between_members_as_percent_of_their_mean_size": 13.4}, "LDA against r²SCAN+rVV10": {"on_each_member's_sign": {"agree": 5, "disagree": 0}, "on_each_pair's_order": {"agree": 10, "disagree": 0}, "mean_difference": 0.5, "mean_absolute_difference_as_percent_of_the_mean_size": 2.6, "mean_absolute_difference_in_changes_between_members_as_percent_of_their_mean_size": 9.0}, "HSE06 against r²SCAN+rVV10": {"on_each_member's_sign": {"agree": 5, "disagree": 0}, "on_each_pair's_order": {"agree": 10, "disagree": 0}, "mean_difference": -0.74, "mean_absolute_difference_as_percent_of_the_mean_size": 3.8, "mean_absolute_difference_in_changes_between_members_as_percent_of_their_mean_size": 14.9}}}]}